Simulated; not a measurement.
{"formula": "SrGa2O4", "space_group": "P2_1/c", "property": "orbital make-up of the electronic states", "method": {"name": "r²SCAN, with Löwdin's projections of the states", "program": "our DFT code", "known_error": "In our tests on 61 crystals, our DFT code and VASP agreed within 0.05 eV on a centre and 1 point on a share nine times in ten, but another choice of orbitals often changes a share by 10 to 60% of itself, and typically moves a centre by 0.1 eV, or by 0.3 for an early metal's d and 0.7 for a metal's p."}, "notes": ["Our DFT code projects the states on free atoms' orbitals, made orthogonal by Löwdin's method, and our own script averages over energy, so counts and shares are approximate.", "A shell's centre is the mean energy of the middle 80% of its filled states, over all its element's atoms, and its marks are the means around their 10% and 90% points. Its count includes its share of the bonds, so a formally empty shell has one too.", "What a shell has below the lowest energy that is counted, as in the 2s bands of N, O and F, is left out, so its count can be short.", "Energies are from the valence-band top, and states are counted down to −12 eV, or −17 for Ga 4s. A shell may have gaps between its marks, so its centre is a mean and needn't be a level. Weight in a distant band can pull a mark far out, and the centre too.", "The shares of the highest filled and the lowest empty state are means over any states that are degenerate with them. Those within 0.3 eV can differ, since a flatter band nearby can outweigh that state.", "The empty d shell of Sr is projected on for the shares, and not for the counts.", "The d shell of Sr is wide enough to take in part of the neighbours' states, so its weight in the filled states can be too high.", "The remaining notes are on the crystal's structure and ground state.", "The gap in r²SCAN is typically 20 to 30% too narrow, by our tests."], "caution": "Some of these results are doubtful; see the notes after them.", "values": {"filled_shells": {"Ga 4s": {"electrons_per_atom": 0.5, "centre_eV": -5.17, "lower_mark_eV": -6.9, "upper_mark_eV": -3.5}, "Ga 4p": {"electrons_per_atom": 0.8, "centre_eV": -2.97, "lower_mark_eV": -4.8, "upper_mark_eV": -1.6}, "O 2p": {"electrons_per_atom": 5.1, "centre_eV": -1.84, "lower_mark_eV": -4.5, "upper_mark_eV": -0.6}}, "shares_within_0.3_eV_of_the_valence_band_top_percent": {"O 2p": 96, "Sr 4d": 1, "Ga 4p": 1, "the rest": 2}, "shares_within_0.3_eV_of_the_conduction_band_bottom_percent": {"Ga 4s": 22, "O 2p": 10, "Ga 4p": 2, "Sr 4d": 1, "the rest": 65}, "shares_of_the_highest_filled_state_percent": {"O 2p": 96, "Sr 4d": 1, "Ga 4p": 1, "the rest": 2}, "shares_of_the_lowest_empty_state_percent": {"Ga 4s": 22, "O 2p": 7, "Sr 4d": 1, "Ga 4p": 1, "the rest": 69}}, "structure": {"cell": {"a": 8.121, "b": 10.751, "c": 12.003, "beta": 131.07}, "sites": [["Sr", "4e", 0.2033, 0.1532, 0.1992], ["Sr", "4e", 0.2208, 0.6089, 0.2254], ["Ga", "4e", 0.1684, 0.1145, 0.905], ["Ga", "4e", 0.2587, 0.6142, 0.9295], ["Ga", "4e", 0.3486, 0.137, 0.5677], ["Ga", "4e", 0.4028, 0.6347, 0.593], ["O", "4e", 0.0833, 0.5356, 0.7496], ["O", "4e", 0.1056, 0.2413, 0.4544], ["O", "4e", 0.1854, 0.7163, 0.4162], ["O", "4e", 0.2447, 0.5198, 0.0521], ["O", "4e", 0.3169, 0.0266, 0.0795], ["O", "4e", 0.3141, 0.1164, 0.8353], ["O", "4e", 0.4522, 0.1351, 0.4719], ["O", "4e", 0.4637, 0.7175, 0.7515]], "relaxed_in": "r²SCAN", "starting_structure": "a calculated one from the Materials Project"}, "ground_state": {"method": "r²SCAN", "program": "our DFT code", "energy_above_hull_meV_per_atom": 0, "magnetic_order": "none"}, "notes_on_the_results": {"notes": ["The rest of the states lies in shells that aren't named, such as most elements' outer s, or in no orbital, as between the atoms. At the conduction-band bottom it is so large that the named shells are a poor description. Most metals' empty p shells aren't projected on, so their neighbours' counts and shares take in part of that weight."]}, "run_times": {"this_property": ["Our DFT code, r²SCAN single point with density of states, 2 runs (56 atoms, 3×3×3 k-mesh, 252-point k-mesh for the density of states): 3.4 to 4.7 min each on 16 vCPUs.", "Of these, the runs added for the analysis of the shells used 54 vCPU-minutes.", "Of these, the runs added for the analysis of the band edges used 75 vCPU-minutes."]}}